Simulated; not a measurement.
{"material": "amorphous Hf₇₄Ti₁₄La₁₂ oxide", "nominal_atomic_percent": {"Hf": 25.17, "La": 4.08, "O": 65.99, "Ti": 4.76}, "how_its_cells_were_made": "The learned potential PET-MAD-S 1.6 cooled 6 melts of about 100 atoms (starting temperature 4200 to 4400 K) at 92 to 97 K/ps, with its pressure corrected to DFT's, to 45% of their starting temperature, and then to 300 K in a few ps. VASP, in r²SCAN+rVV10 without spin, then relaxed each glass's atoms and volume at 0 K. Springs kept the hot anions from pairing. So fast a quench leaves more disorder than a real glass has, and the composition may really crystallise or unmix.", "cell": "Number 5 of 6. One cell's values scatter about the glass's.", "atoms_in_the_cell": {"Hf": 25, "La": 4, "O": 66, "Ti": 5}, "structure": {"method": "A learned potential's quench, last relaxed in r²SCAN+rVV10 by our DFT code.", "cubic_cell_side_angstrom": 10.879, "positions_angstrom": {"Hf": [[6.14, 10.8, 3.5], [0.81, 8.31, 4.33], [7.29, 1.87, 6.0], [5.59, 2.36, 0.93], [4.07, 8.6, 0.4], [6.85, 8.73, 9.11], [1.57, 0.46, 10.74], [1.76, 6.76, 9.94], [0.7, 1.08, 2.86], [0.84, 4.5, 4.41], [9.98, 8.61, 10.05], [8.55, 7.76, 2.87], [9.14, 4.88, 7.16], [2.47, 3.52, 0.89], [8.94, 0.6, 8.49], [8.85, 3.56, 10.17], [10.59, 5.72, 1.63], [8.58, 10.82, 0.89], [5.64, 3.65, 8.25], [3.95, 0.73, 8.87], [2.1, 9.13, 7.6], [6.2, 5.43, 5.01], [5.29, 9.46, 6.61], [9.33, 8.36, 6.91], [9.19, 10.61, 4.29]], "La": [[8.61, 3.3, 2.98], [6.18, 5.74, 1.34], [1.55, 3.6, 8.25], [3.75, 1.95, 5.48]], "O": [[10.64, 7.48, 2.82], [3.54, 8.0, 6.6], [5.78, 7.67, 7.72], [2.37, 2.16, 9.88], [8.9, 8.78, 1.0], [0.09, 4.09, 6.33], [6.86, 6.9, 3.58], [8.56, 6.17, 1.62], [0.96, 2.07, 1.14], [9.97, 9.78, 8.19], [10.26, 2.07, 8.06], [7.19, 3.6, 0.67], [4.96, 1.47, 3.11], [4.41, 4.05, 1.24], [3.6, 10.63, 6.93], [8.05, 10.15, 9.88], [6.8, 0.74, 1.43], [8.9, 1.59, 10.36], [5.34, 2.18, 9.85], [3.55, 1.71, 1.09], [7.62, 5.84, 6.21], [10.15, 4.53, 8.97], [7.7, 1.21, 4.08], [7.25, 1.5, 7.91], [0.24, 10.3, 3.97], [5.87, 7.9, 10.64], [4.53, 7.27, 1.97], [2.68, 8.64, 3.79], [1.47, 4.57, 2.4], [9.28, 8.6, 4.8], [10.78, 6.87, 10.85], [10.07, 6.58, 6.87], [7.59, 4.15, 8.59], [1.43, 1.81, 6.38], [9.58, 0.82, 2.44], [9.27, 0.63, 6.11], [2.52, 5.92, 7.88], [4.68, 9.79, 2.25], [8.74, 3.25, 5.79], [3.46, 7.91, 9.28], [10.01, 5.09, 3.61], [5.43, 10.2, 8.63], [7.46, 9.39, 7.04], [6.58, 4.22, 3.47], [3.96, 2.49, 7.76], [8.59, 7.68, 8.89], [7.83, 9.73, 3.0], [9.87, 3.99, 0.95], [0.03, 2.52, 4.16], [4.79, 5.36, 6.85], [4.34, 6.37, 4.58], [2.37, 7.65, 0.67], [1.85, 4.8, 10.42], [5.02, 5.22, 9.42], [2.7, 4.23, 5.45], [10.61, 10.48, 10.74], [2.52, 1.12, 3.7], [0.83, 8.2, 8.92], [1.81, 10.55, 1.75], [5.78, 0.45, 5.57], [1.99, 10.75, 8.8], [5.94, 3.34, 6.12], [0.66, 8.89, 6.26], [5.49, 9.08, 4.59], [1.47, 6.42, 4.98], [3.57, 10.48, 10.7]], "Ti": [[3.04, 5.98, 5.97], [4.33, 7.98, 3.6], [10.6, 2.15, 6.2], [4.46, 6.56, 8.3], [3.48, 0.38, 2.28]]}}, "density": {"method": "The volume that VASP's r²SCAN+rVV10 gave after the learned potential's quench.", "known_error": "It was 4% from the measured density (root mean square) in 45 oxide glasses and dense films.", "g_per_cm3": 8.14}, "thermal_conductivity": {"method": "Calculated by the harmonic theory of Allen and Feldman, in r²SCAN+rVV10 without spin, by our plane-wave PAW DFT code. That relaxed the cell's atoms again at its volume, to 0.003 eV/Å, and found its force constants by perturbation theory, at 500 eV and Γ. They were interpolated to 4×4×4 wavevectors, with the long-ranged forces of the Born charges. A mode's diffusivity sums its couplings to the others by the heat flux, and we gave that sum's delta function a Gaussian's standard deviation of 1.1 meV, which is four spacings of the lower half of the modes. The modes have Bose–Einstein statistics, and the structure is frozen at every temperature. Anharmonicity, the long free paths of sound waves, any electrons' heat and a film's interfaces are left out.", "known_error": "It usually reads low, and it failed its check on films. For about 55 bulk oxide glasses at room temperature, it gave a median 0.8 of the measured value, and 0.65 to 1.1 for eight in ten. About a quarter of those were measured as diffusivities, which we multiplied by our own heat capacities. For 19 oxide and nitride films the median was 0.8 too, but that range was 0.5 to 1.6, and it predicted the changes between one laboratory's films no better than assuming none. In–Zn and In–Ga–Zn oxides read 0.45 to 0.75, and no oxide of Hf or Zr could be checked. Other temperatures are nearly unchecked, and the cold values can be much lower still, as Si₃N₄'s was at 100 K.", "at_300_k_w_per_m_k": 0.791, "along_x_y_and_z_at_300_k_w_per_m_k": [0.81, 0.741, 0.821], "by_temperature_w_per_m_k": {"100 K": 0.387, "150 K": 0.535, "200 K": 0.648, "250 K": 0.731, "300 K": 0.791, "400 K": 0.866, "500 K": 0.908, "600 K": 0.934}}, "dielectric_response": {"method": "Perturbation theory in r²SCAN+rVV10 by our DFT code, on a shifted 2×2×2 mesh, with the ions' part from the harmonic modes at Γ. One soft mode can dominate that part in a cell.", "known_error": "These weren't themselves checked against measurements. In 356 oxide cells both constants were a median 2% above those of a method in VASP, whose static constant erred by about 25% against measured oxides. That one was 1.6 to 1.8 times too high for five of nine films with much La or Zr, and only 0.4 to 0.6 of the four highest measured constants, those of Nb₂O₅, SrTa₂O₆, LaLuO₃ and a bismuth borate.", "electronic_dielectric_constant": 4.38, "static_dielectric_constant": 20.8, "mean_born_charges_e": {"Hf": 4.96, "La": 4.34, "O": -2.49, "Ti": 4.6}}, "run_times": ["r²SCAN+rVV10 relaxation, perturbation theory with a field and Allen–Feldman sums in our DFT code (100 atoms): 825 s on 16 vCPUs (AMD EPYC)."]}